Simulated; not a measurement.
{"formula": "WCoRuIr", "space_group": "Pmmm", "property": "optical response and colour of a metal", "method": {"name": "r²SCAN", "program": "dft", "known_error": "In our tests on 21 metals, its reflectance near 633 nm missed the measured one by 4 percentage points in the median, but by 19 to 28 in copper, TiN and AuAl₂, and in an earlier test by 38 in VN."}, "notes": ["The spectrum is that of independent particles, without local fields or spin–orbit coupling. The free electrons' damping isn't calculated, but taken as 0.1 eV. The transitions between bands are smeared by 0.1 eV, and their lifetimes, which would smooth peaks and dips, are left out.", "A reflectance is a flat surface's at normal incidence, and the colour is that of its mirror reflection in daylight. They and ε are means over polarisations. The film is free-standing and has that mean ε, and the sunlight is AM1.5G. The sphere is far smaller than the wavelength, and a value for a range is a mean over photon energy.", "These are the figures of the magnetic order that is given, and can change much with that order. The plasma energy and colour can be far off if the moments are false.", "The lowest plasmon is taken as the first energy at which ε₁ rises through zero with an ε₂ under 2, or under 5 if that zero is sharp.", "The remaining notes are on the crystal's structure and ground state.", "r²SCAN puts the magnetic metals Cr, Fe and Co too low in energy beside many of their compounds, so one that has been made can seem unstable, most of all where that element is among its competing phases."], "caution": "The crystal's structure or ground state is in some doubt; see the notes after the results.", "values": {"unscreened_plasma_energy_of_free_electrons_eV": 4.37, "least_unscreened_plasma_energy_over_polarisations_eV": 3.35, "polarisation_of_plasmon_and_onset": "along c", "lowest_plasmon_eV": null, "interband_onset_eV": null, "reflectance_percent": {"450 nm": 65, "550 nm": 68, "633 nm": 69, "650 nm": 69}, "permittivity_at_633_nm": {"ε1": -3.4, "ε2": 55}, "interband_ε2": {"0.5 eV": 67, "0.75 eV": 56, "1 eV": 59, "1.25 eV": 64, "1.5 eV": 64, "2 eV": 53, "3 eV": 32, "5 eV": 11}, "plasmonic_quality_−ε1/ε2_at_633_nm": 0.06, "colour_CIELAB": {"L*": 86, "a*": 0, "b*": 3, "C*": 3}, "sunlight_absorbed_by_an_opaque_piece_percent": 32, "daylight_through_a_10_nm_film_percent": 8, "width_of_hyperbolic_range_eV": 0.0, "absorption_of_a_small_sphere_in_water_um2_per_um3": {"400 to 700 nm": 6.8, "700 to 1350 nm": 2.1}, "mean_interband_ε2_from_800_to_2500_nm": 61}, "structure": {"cell": {"a": 3.715, "b": 3.77, "c": 3.837}, "sites": [["W", "1a", 0, 0, 0], ["Co", "1g", 0, 0.5, 0.5], ["Ru", "1f", 0.5, 0.5, 0], ["Ir", "1d", 0.5, 0, 0.5]], "relaxed_in": "r²SCAN", "starting_structure": "a calculated one from the Alexandria database"}, "ground_state": {"method": "r²SCAN", "program": "dft", "energy_above_hull_meV_per_atom": 115, "magnetic_order": "antiferromagnetic"}, "notes_on_the_results": {"notes": ["The free electrons' plasma energy is 4.37 eV (3.4 along a, 4.5 along b and 5.0 along c). The plasmon is given for light polarised along c, where the crystal conducts best. That polarisation's ε₁ first rises through zero at 0.78 eV, but with an ε₂ of 48 that is too damped to count as a plasmon. That polarisation has no plasmon up to 24 eV.", "For light polarised along c, the ε₂ of the transitions between bands is already over 1 at 0.3 eV, the lowest energy that is looked at, so no onset is given.", "The absorption of a small sphere of it in water has no strong, clear peak between 0.5 and 5 eV, but rises to 35 μm² per μm³ by 5 eV. The sphere's plasmon needs ε₁ near −3.5 and a small ε₂.", "From 1.51 eV to 1.95 eV, ε₁ is negative for one polarisation and positive for another, and that is the widest of several such stretches. But to count as hyperbolic it has to be larger in size than ε₂ in both, and no such range is 0.05 eV wide. Within that stretch it comes nearest at 1.76 eV, where ε is −7.9 + 53i along a, 12 + 66i along b and 11 + 57i along c.", "The remaining notes are on the crystal's structure and ground state.", "Only some starts reach its moments, and DFT often gives such a metal moments that the real one lacks, so this one's may not be real."]}, "run_times": {"this_property": ["r²SCAN single point with independent-particle optics (8 atoms, 2,028 k-points, 1,014-point k-mesh for the optics, 141 bands, k·p interpolation between the k-points, spin-polarised): 78 s on 16 vCPUs (AMD EPYC)."]}}